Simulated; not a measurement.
{"property": "binding of a point defect to a dislocation", "host": "ZnO", "host_structure": "wurtzite", "dislocation": "perfect basal screw dislocation", "burgers_vector": "1/3⟨11-20⟩, 3.24 Å long", "line": "⟨11-20⟩", "form": "shuffle set, in the middle of a six-membered ring (rings as seen along the line)", "defect": "Mg in place of Zn", "series": ["Substitutes for Zn, and its vacancy, at the perfect basal screw dislocation (shuffle set) in ZnO, by defect", "Mg in place of Zn at the dislocations of ZnO, by dislocation"], "definition": "The defect's energy in the perfect crystal less that at its best place found at the core, each over the same cell without it, so that a positive value means attraction. The defect is defined by the atoms added and removed, and may take any shape. The main value has the Fermi level at the middle of each method's own gap, and on each side the charge that HSE06 makes stable there, among those found. The cores' own bands keep their filling.", "cell": "A periodic cell of 576 atoms, 12.9 Å long along the line, has two straight dislocations of opposite sign. Each lies 16 Å from the nearest other, and the cell was strained to cancel its mean stress, except along the line. They were begun undissociated, and the cell is too small for widely split partials. One dislocation takes the defect.", "method": "Plane-wave PAW DFT in our DFT code, at 0 K, with no vibrations or spin–orbit coupling. Every run has a cutoff of 330 eV (the middle of its fade, and below the program's default for many elements) and Gaussian smearing of 0.01 eV. r²SCAN relaxed the structures, at its own lattice. The values in HSE06 and a dielectric-dependent r²SCAN hybrid (23.0% exact exchange, which is 1/ε∞ in r²SCAN) are single points on those. Each supercell's energy follows our DFT code's search for lower electronic states, magnetic ones included. The reference is a perfect supercell of 576 atoms with the same length along the line. Forces are under 0.02 eV/Å, at the k-point (¼, ¼, ¼). Charged cells have Kumagai and Oba's correction, with r²SCAN's static permittivity (a mean of 9.1), and the two cells are aligned by the potential at the atoms farthest from the cores. A charge counts only where our own test finds its carriers bound to the defect, and not spread through the cell or along a core. A carrier that only a hybrid's own relaxation would trap is missed.", "search": "At the core the learned potential PET-MAD made 57 relaxations, from unlike sites and from random leaps. At each charge of the main search another learned potential relaxed 35 starts. DFT relaxed 14 structures: the lowest of those and some sites picked for their strain or bonding, and at other charges its own lowest and some with a bond opened, and some for their likeness to the crystal's best. The perfect crystal was searched likewise, with 4 in DFT.", "known_errors": "This kind of calculation missed its small check against measurements. In Si, r²SCAN binds neutral O 44% and neutral B 90% more strongly than measured, and neutral Au 53% more weakly, though measurements average over sites. A weaker check of sites, mostly against images of nitride alloys, passed with 9 of 10: in eight cases in GaN, AlN and diamond (four from one experiment) r²SCAN puts the solute on the observed side of the core, as its size alone would, and in GaN it picks the dislocation that gathers more Al, but not the one that gathers more Mg. Binding energies in other hosts, and the charge levels, are unchecked. In 15 repeats, a cell with 1.8 times the atoms changed r²SCAN's binding by 0.025 eV (3%) on average, and by up to 0.08 eV (20%) for a charged dopant in GaAs. In 5, a longer line changed it by 0.016 eV (1%) on average. In 29 random cases, two searches from different seeds, one twice as wide and neither with exchanges of atoms, gave main values within 0.05 eV in 25. For a vacancy and an interstitial in SiC they differed by 0.6 and 0.7 eV (19 and 66%). In 6 cases the energy at some charge differed by over 0.1 eV, so the other charges and the levels are less sure. On 67 bindings in 14 semiconductors, r²SCAN in VASP differed by 0.024 eV (2%) on average, and at most by 0.18 eV (43%), for Cu in InP. That leaves out five in which VASP ended in another spin state, and those in which it gave no value. In 58 tests of r²SCAN, PBEsol and RPBE on small cells, these settings gave forces within 0.5% of those at 600 eV with the default cores.", "doubts": ["Some of these results are doubtful; see the notes after them."], "charge": {"at_the_core": 0, "in_the_perfect_crystal": 0}, "binding_energy_eV": {"r²SCAN": -0.01, "HSE06": 0.0, "dielectric-dependent r²SCAN hybrid": 0.0}, "agreement": "At least one is within 0.03 eV of zero, so the sign is unsure. They span 0.01 eV, or 300% of their mean size.", "by_charge": {"+2": {"r²SCAN at the core": "leaves holes in a band", "r²SCAN in the perfect crystal": "leaves holes in a band"}, "0": {"r²SCAN at the core": "4 O at 1.96–1.99 Å, 0.0 μB", "r²SCAN in the perfect crystal": "4 O at 1.96–1.97 Å, 0.0 μB", "binding_eV": {"r²SCAN": -0.01, "HSE06": 0.0}}, "−2": {"r²SCAN at the core": "leaves electrons in a band", "r²SCAN in the perfect crystal": "leaves electrons in a band"}}, "charge_levels": {"about": "Transitions between the charges that count, in eV above the perfect crystal's valence edge, so with no shallow, hydrogen-like ones. HSE06 has only the charges that r²SCAN makes stable, or nearly so, in or near its gap, at the core or in the crystal. The core's are given only within the window in which the clean core stays neutral, as judged by the clean array's bands and by opening a bond to trap two carriers, with like trials of one.", "r²SCAN": {"crystal's_gap": 1.26, "in_the_perfect_crystal": "none found", "window": [0.01, 1.19], "at_the_core": "none found", "binding_eV_with_the_Fermi_level_at_the_window's_ends": [-0.01, -0.01]}, "HSE06": {"crystal's_gap": 2.54, "in_the_perfect_crystal": "none found", "window": [0.03, 2.46], "at_the_core": "none found", "binding_eV_with_the_Fermi_level_at_the_window's_ends": [0.0, 0.0]}}, "by_place": {"about": "r²SCAN's binding at each unlike place that it relaxed, with the charge 0 there and in the perfect crystal.", "columns": ["x from the core's middle (Å)", "y", "the clean site's volume (% over the crystal's)", "nearest atoms", "binding (eV)"], "rows": [[7.4, -8.7, -0.2, "4 O at 1.96–1.97 Å", 0.0, "between the dislocations"], [0.9, 4.2, -0.1, "4 O at 1.96–1.99 Å", -0.01], [1.8, -3.5, -0.8, "4 O at 1.96–1.98 Å", -0.02], [-0.9, -3.5, 0.2, "4 O at 1.97–1.98 Å", -0.02], [0.8, -0.9, -0.4, "4 O at 2.00–2.06 Å", -0.03], [-0.9, 1.6, -1.4, "4 O at 1.97–2.04 Å", -0.03], [-3.8, 1.7, -0.5, "4 O at 1.95–1.98 Å", -0.03], [-1.9, -0.9, -2.4, "4 O at 1.96–2.06 Å", -0.04]]}, "structures_in_r²SCAN": {"about": "Of the main states. Atoms are given in Å from the guest, with z along the line, and at the core y normal to (0001). The crystal's nearest neighbours are 1.97 Å apart. A Löwdin charge depends on its basis, and suits only a comparison of the two places.", "clean_core": {"period_ang": 3.24, "in_6.47_ang_of_line": {"rings_of_3_4_5_or_7_atoms": {}, "atoms_without_their_four_usual_neighbours": {}}, "shortest_and_longest_bonds_ang": {"Zn–O": [1.96, 2.06]}, "least_and_greatest_bond_angle_deg": [88, 132]}, "at_the_core": {"ang_from_the_core's_middle": 4.3, "clean_site's_Voronoi_volume_percent_over_the_crystal's": -0.1, "clean_site's_neighbours": {"O": 4}, "electron's_potential_energy_at_the_clean_site_over_the_far_atoms'_eV": -0.12, "nearest_atoms": "4 O at 1.96–1.99 Å", "ang_off_its_site": 0.01, "host_atoms_that_moved_over_0.3_bonds": 0, "Lowdin_charge_e": 1.57, "moment_added_to_the_cell_muB": 0.0, "atoms": ["Mg 0.00 0.00 0.00", "O 0.96 -0.61 1.60", "O 0.00 1.97 0.03", "O -1.83 -0.62 0.41", "O 0.96 -0.61 -1.63", "Zn -2.80 0.01 -1.21", "Zn 0.94 -2.57 1.38", "Zn 2.82 0.03 1.40", "Zn 0.94 2.62 -1.58", "O -0.06 -3.20 -0.25", "Zn 0.01 0.00 3.22", "Zn -1.85 2.63 0.32", "Zn -1.84 -2.59 0.54", "Zn 0.94 2.62 1.65", "Zn 0.01 0.01 -3.25", "Zn 0.95 -2.56 -1.88", "Zn 2.81 0.03 -1.84", "O -1.83 -0.62 -2.82", "Zn -2.79 0.01 2.02"]}, "in_the_perfect_crystal": {"nearest_atoms": "4 O at 1.96–1.97 Å", "ang_off_its_site": 0.01, "host_atoms_that_moved_over_0.3_bonds": 0, "Lowdin_charge_e": 1.57, "moment_added_to_the_cell_muB": 0.0, "relaxation_volume_from_the_cell's_pressure_ang3": 0.0, "atoms": ["Mg 0.00 0.00 0.00", "O -0.93 -0.61 1.61", "O -0.93 -0.61 -1.61", "O 1.86 -0.61 0.00", "O 0.00 1.97 0.00", "Zn -0.94 -2.59 1.63", "Zn -0.94 -2.59 -1.63", "Zn 1.88 -2.59 0.00", "O 0.00 -3.21 0.00", "Zn 1.86 2.62 0.00", "Zn -0.93 2.62 1.61", "Zn -0.93 2.62 -1.61", "Zn -0.01 0.01 -3.24", "Zn 2.81 0.01 -1.61", "Zn -0.01 0.01 3.24", "Zn 2.81 0.01 1.61", "Zn -2.80 0.01 -1.62", "Zn -2.80 0.01 1.62"]}}, "notes_on_the_results": {"doubts": ["The defect is hardly bound or is repelled, so the value is only that of the best place tried, 4 Å from the core's middle, and would tend to zero farther out."]}, "run_times": ["r²SCAN relaxation of the host alone in the dipole's cell, with a search for lower electronic states, in our DFT code (576 atoms): 30 s on one H100.", "a search of a defect's sites and shapes, with the learned potential PET-MAD, 2 runs (576 atoms): 228 to 350 s each on 16 vCPUs (AMD EPYC 9755).", "r²SCAN relaxation of the defect in the dipole's cell, with a search for lower electronic states, in our DFT code, 14 runs (576 atoms): 30 to 49 s each on one H100.", "relaxations with a learned potential, and not DFT, 6 runs (576 atoms): 3 to 10 s each on one shared H100.", "HSE06 single point of the defect in the dipole's cell, with a search for lower electronic states, in our DFT code (576 atoms): 70 s on one H100.", "HSE06 single point of the host alone in the dipole's cell, with a search for lower electronic states, in our DFT code (576 atoms): 65 s on one H100.", "r²SCAN relaxation of carriers that the clean core traps, in the dipole's cell, with a search for lower electronic states, in our DFT code, 4 runs (576 atoms): 35 to 72 s each on one H100.", "dielectric-dependent r²SCAN hybrid single point of the defect in the dipole's cell, with a search for lower electronic states, in our DFT code (576 atoms): 82 s on one H100.", "dielectric-dependent r²SCAN hybrid single point of the host alone in the dipole's cell, with a search for lower electronic states, in our DFT code (576 atoms): 84 s on one H100.", "r²SCAN relaxation of the host alone in the perfect supercell, with a search for lower electronic states, in our DFT code (576 atoms): 26 s on one H100.", "r²SCAN relaxation of the defect in the perfect supercell, with a search for lower electronic states, in our DFT code, 4 runs (576 atoms): 30 to 34 s each on one H100.", "HSE06 single point of the defect in the perfect supercell, with a search for lower electronic states, in our DFT code (576 atoms): 69 s on one H100.", "HSE06 single point of the host alone in the perfect supercell, with a search for lower electronic states, in our DFT code (576 atoms): 68 s on one H100.", "dielectric-dependent r²SCAN hybrid single point of the defect in the perfect supercell, with a search for lower electronic states, in our DFT code (576 atoms): 79 s on one H100.", "dielectric-dependent r²SCAN hybrid single point of the host alone in the perfect supercell, with a search for lower electronic states, in our DFT code (576 atoms): 78 s on one H100."]}